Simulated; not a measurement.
{"formula": "HfMoCr", "space_group": "Imma", "property": "plasma frequency and Fermi velocity", "method": {"name": "r²SCAN", "program": "The DFT code and BoltzTraP2 26.3.1", "known_error": "In our tests on 28 metals, its plasma frequencies missed the measured ones by 13% in the median and were mostly too high, most of all in the magnets Fe and FeSn, at 1.7 and 2.6 times the measured."}, "notes": ["BoltzTraP2 interpolated the bands from 8658 irreducible k-points. The sums over the Fermi surface are at 300 K, without spin–orbit coupling. The plasma frequency is Drude's, unscreened. All electrons are taken to have one mean free path λ, which isn't calculated. Correlations that make electrons heavier are left out.", "These are the figures of the magnetic order that is given, and can change much with that order.", "The remaining notes are on the crystal's structure and ground state.", "r²SCAN puts the magnetic metals Cr, Fe and Co too low in energy beside many of their compounds, so one that has been made can seem unstable, most of all where that element is among its competing phases.", "r²SCAN can give a metal moments that are too large, or that the real one lacks, and can choose the wrong order."], "values": {"plasma_frequency_eV": 2.8, "rms_fermi_velocity_1e5_m_per_s": 2.99, "resistivity_times_mean_free_path_1e-16_ohm_m2": 21.0, "lowest_plasma_frequency_eV": 2.22, "highest_plasma_frequency_eV": 3.21, "resistivity_times_mean_free_path_along_best_axis_1e-16_ohm_m2": 17.4, "resistivity_times_mean_free_path_along_worst_axis_1e-16_ohm_m2": 29.6}, "structure": {"cell": {"a": 5.165, "b": 5.176, "c": 7.488}, "sites": [["Hf", "4e", 0, 0.25, 0.6247], ["Mo", "4a", 0, 0, 0], ["Cr", "4c", 0.25, 0.25, 0.25]], "relaxed_in": "r²SCAN", "starting_structure": "a calculated one from the Alexandria database"}, "ground_state": {"method": "r²SCAN", "program": "dft", "energy_above_hull_meV_per_atom": 53, "magnetic_order": "antiferromagnetic"}, "notes_on_the_results": {"notes": ["The plasma frequency is 3.21 eV along b, 2.88 along c and 2.22 along a, with a root mean square of 2.80. On their own k-mesh, these sums have 0.56 states per eV and atom at the Fermi level.", "The resistivity times λ is 17.4 × 10⁻¹⁶ Ω m² along c, 19.5 along b and 29.6 along a, with a harmonic mean of 21.0."]}, "run_times": {"this_property": ["r²SCAN single point with band energies, 33 runs (12 atoms, 480 k-points, spin-polarised): from 40 s (bands at 541 k-points) to 1.9 min (bands at 396 k-points) on 16 vCPUs (AMD EPYC), summing to 37 min.", "BoltzTraP2, band interpolation and Boltzmann transport, 4 runs (12 atoms): from 5 s (18 bands, 80 irreducible k-points) to 17 s (22 bands, 1,186 irreducible k-points) on 4 vCPUs (AMD EPYC), summing to 40 s.", "BoltzTraP2, band interpolation and Boltzmann transport, 2 runs (12 atoms, 22 bands): 58 s (3,249 irreducible k-points) and 6.2 min (8,658 irreducible k-points) on 32 vCPUs (AMD EPYC).", "Together these used 14 vCPU-hours."]}}